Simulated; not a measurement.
{"formula": "ErPdGe", "space_group": "Imm2", "property": "Bader charges", "method": {"name": "r²SCAN, with Bader's analysis of the density", "program": "our DFT code", "known_error": "In our tests on ten compounds of lanthanides with 4f in the core, our DFT code's charge on the lanthanide was 0.03 to 0.08 e higher than VASP's, and no other element's differed by more."}, "notes": ["Sites are numbered by element in the order of the structure's list, and are given only where an element's atoms differ by 0.05 e or more.", "A Bader charge is not an oxidation state: in a salt it's usually smaller, and in an alloy it also counts how the atoms share the space.", "Our own script averages the atoms' charges, and gives any maximum of the density on a bond between two like atoms of a non-metal or metalloid to those atoms.", "Electrons between the atoms, as in an electride, count as an atom's unless the density has a maximum there.", "The remaining notes are on the crystal's structure and ground state.", "Er is calculated as trivalent, with its 4f electrons held in the core, so their moment and levels are left out. Its PAW file is pslibrary's, regenerated with an added f projector that was set by agreement with VASP."], "structure": {"cell": {"a": 4.351, "b": 20.725, "c": 7.548}, "sites": [["Er", "2a", 0, 0, 0], ["Er", "2b", 0, 0.5, 0.0815], ["Er", "4d", 0, 0.1671, 0.0736], ["Er", "4d", 0, 0.3333, 0.9989], ["Pd", "4d", 0, 0.1045, 0.7061], ["Pd", "4d", 0, 0.2673, 0.3653], ["Pd", "4d", 0, 0.4274, 0.7105], ["Ge", "4d", 0, 0.0649, 0.3797], ["Ge", "4d", 0, 0.2363, 0.6943], ["Ge", "4d", 0, 0.407, 0.3781]], "relaxed_in": "r²SCAN", "starting_structure": "a calculated one from the Materials Project"}, "values": {"mean_charges_e": {"Er": 1.65, "Pd": -1.02, "Ge": -0.64}, "charges_of_unlike_sites_e": {"Er1": 1.66, "Er2": 1.62, "Er3": 1.67, "Er4": 1.66, "Ge1": -0.57, "Ge2": -0.65, "Ge3": -0.69}, "mean_basin_volumes_Å3": {"Er": 15.5, "Pd": 21.3, "Ge": 19.9}}, "ground_state": {"method": "r²SCAN", "program": "our DFT code", "energy_above_hull_meV_per_atom": 0, "magnetic_order_without_4f_moments": "none"}, "run_times": {"this_property": ["Our DFT code, r²SCAN single point with Bader charges (18 atoms, 288 k-points): 53 s on 16 vCPUs (AMD EPYC)."]}}